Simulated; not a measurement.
{"formula": "Ba2Zn4Ga3Sn", "space_group": "P-4m2", "property": "electric field gradients and quadrupole couplings", "method": {"name": "r²SCAN", "program": "dft", "known_error": "In our tests on 74 crystals, 83 quadrupole couplings of various elements lay typically 10% from the measured ones, and within 25% four times in five, though small ones can be far off."}, "notes": ["The gradients are for atoms at rest. Vzz is the tensor's principal value of largest size. A coupling is the size of eQVzz/h, for the isotope's tabulated quadrupole moment Q (Stone, IAEA, INDC(NDS)-0833, 2021). A site's number counts its element's sites in the structure's order.", "Spin–orbit coupling is left out, which can move the gradients at and beside Sn. In our tests it moved some heavy elements' by next to nothing, and Bi's in Bi₂Se₃ by over half."], "caution": "Some of these results are doubtful; see the notes after them.", "structure": {"cell": {"a": 4.535, "c": 11.074}, "sites": [["Ba", "2g", 0, 0.5, 0.2422], ["Zn", "1a", 0, 0, 0], ["Zn", "1b", 0.5, 0.5, 0], ["Zn", "2g", 0, 0.5, 0.6415], ["Ga", "1c", 0.5, 0.5, 0.5], ["Ga", "2g", 0, 0.5, 0.8786], ["Sn", "1d", 0, 0, 0.5]], "relaxed_in": "r²SCAN", "starting_structure": "a calculated one from the Alexandria database"}, "values": {"sites": {"Ba": {"Vzz_1e21_V_per_m2": 3.79, "asymmetry": 0.41, "isotope": "137Ba", "quadrupole_coupling_size_MHz": 21.6, "highest_NQR_line_MHz": 11.1}, "Zn1": {"Vzz_1e21_V_per_m2": -2.1, "asymmetry": 0.0, "isotope": "67Zn", "quadrupole_coupling_size_MHz": 6.19, "highest_NQR_line_MHz": 1.86}, "Zn2": {"Vzz_1e21_V_per_m2": -1.65, "asymmetry": 0.0, "isotope": "67Zn", "quadrupole_coupling_size_MHz": 4.87, "highest_NQR_line_MHz": 1.46}, "Zn3": {"Vzz_1e21_V_per_m2": -1.31, "asymmetry": 0.65, "isotope": "67Zn", "quadrupole_coupling_size_MHz": 3.86, "highest_NQR_line_MHz": 1.08}, "Ga1": {"Vzz_1e21_V_per_m2": -7.31, "asymmetry": 0.0, "Vzz_axis": "along c", "isotope": "69Ga", "quadrupole_coupling_size_MHz": 30.2, "highest_NQR_line_MHz": 15.1}, "Ga2": {"Vzz_1e21_V_per_m2": 0.92, "asymmetry": 0.03, "Vzz_axis": "along c (towards a neighbouring Zn)", "isotope": "69Ga", "quadrupole_coupling_size_MHz": 3.8, "highest_NQR_line_MHz": 1.9}, "Sn": {"Vzz_1e21_V_per_m2": -15.5, "asymmetry": 0.0}}}, "ground_state": {"method": "r²SCAN", "program": "dft", "energy_above_hull_meV_per_atom": 63, "magnetic_order": "none"}, "notes_on_the_results": {"notes": ["By Löwdin's projections, Ga1's p orbital along the axis of Vzz holds 0.97 electrons, and the two across it 0.72 each on average; Ga2's p orbital along the axis of Vzz holds 0.96 electrons, and the two across it 0.96 each on average. These counts move charge from anions to cations, so they compare only between sites with like neighbours, and to about 0.03 electron. In our tests such counts followed large changes of a gradient, but not always those of about 10%.", "At Ba, Zn1, Zn2, Zn3 and Sn, a coarser mesh of k-points may change the gradient by up to a quarter, or by 0.04 × 10²¹ V/m² where it is small."]}, "run_times": {"this_property": ["r²SCAN single point with electric field gradients (10 atoms, 1,690 k-points): 29 s on 16 vCPUs (AMD EPYC).", "r²SCAN single point with electric field gradients (10 atoms, 784 k-points): 54 s on 4 vCPUs (AMD EPYC).", "r²SCAN single point (10 atoms, 384 k-points): 46 s on 4 vCPUs (AMD EPYC).", "Together these used 14 vCPU-minutes."]}}